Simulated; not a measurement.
{"formula": "CaAg2F12", "space_group": "P-4m2", "property": "piezoelectric response", "method": {"name": "r²SCAN+rVV10, from the Berry phases and stresses of strained cells, the Born charges and the vibrations at Γ, at 0 K, with the response to a field in r²SCAN", "program": "dft", "known_error": "In our tests of r²SCAN on three crystals like wurtzite, d₃₃ was 2 to 20% from the measured one, and a soft crystal's coefficients, or those whose electrons' and atoms' parts largely cancel, can be much further off."}, "notes": ["The remaining notes are on the crystal's structure and ground state.", "In our tests on oxides and fluorides of Cu or Ag that is beyond divalent, the gap in r²SCAN+rVV10 was typically 45 to 65% narrower than HSE06's, which may itself be too wide."], "values": {"largest_longitudinal_e_C_per_m2": null, "largest_longitudinal_d_pC_per_N": null, "largest_shear_d_pC_per_N": null, "size_of_hydrostatic_d_pC_per_N": null, "largest_longitudinal_g_mV_m_per_N": null, "largest_thickness_coupling_k2_percent": null, "largest_shear_thickness_coupling_k2_percent": null, "largest_clamped_film_e31f_C_per_m2": null, "largest_harvesting_figure_GPa": null, "e_C_per_m2": null, "d_pC_per_N": null}, "structure": {"cell": {"a": 5.955, "c": 6.345}, "sites": [["Ag", "2g", 0, 0.5, 0.242], ["Ca", "1a", 0, 0, 0], ["F", "2g", 0, 0.5, 0.5366], ["F", "2g", 0, 0.5, 0.9432], ["F", "8l", 0.2092, 0.2594, 0.2301]], "relaxed_in": "r²SCAN+rVV10", "starting_structure": "a guess, made by putting other elements into another crystal's structure, and relaxing or resizing it with learned potentials"}, "ground_state": {"method": "r²SCAN+rVV10", "program": "dft", "energy_above_hull_meV_per_atom": 55, "magnetic_order": "none"}, "notes_on_the_results": {"notes": ["No reliable coefficients were found. A vibration at Γ is imaginary, at 37i cm⁻¹, so in r²SCAN+rVV10 the crystal would distort, unless zero-point motion or heat holds it. The response to a strain is given only at a minimum. That vibration's kinetic energy is 81% F and 14% Ca. Moving the atoms along the vibration at 37i cm⁻¹ would lower the space group to Pm or C2, or further, depending on how its components are combined."]}, "run_times": {"this_property": ["r²SCAN+rVV10 finite-difference Γ-point phonons with their ground state, 2 runs (15 atoms): 2.1 min (96 k-points) and 5.3 min (392 k-points) on 16 vCPUs (Intel Xeon).", "r²SCAN DFPT permittivity and Born charges with their ground state (15 atoms, 96 k-points, further k-points of its own for the field's response): 36 s on 16 vCPUs (AMD EPYC).", "Together these used 2.2 vCPU-hours."]}}